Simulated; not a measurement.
{"formula": "MgCdGe2P4", "space_group": "I-4", "property": "vacancy", "of": {"defect": "Ge vacancy", "site": ["Ge", "2b", 0, 0, 0.5], "ends_as": "P on Ge's site beside a vacancy of P", "charge": 0}, "method": {"name": "r²SCAN supercell, relaxed in a fixed cell", "program": "dft", "known_error": "In 25 pure metals the vacancy's energy was 0.3 eV from the measured one on average and up to 1.1 eV off, and five vacancies other than O's in compounds with a gap were 0.2 to 1.1 eV too low; no alloy or metallic compound was checked, and of magnetic compounds only two oxides, whose O vacancies were 0.3 and 0.9 eV too high."}, "notes": ["It is in a supercell of 64 atoms that repeats every 11.5 Å.", "In the compound the chemical potential of Ge is at most its element's, and wherever it is lower, the vacancy costs less by as much.", "Only the neutral defect was calculated, though in a crystal with a gap a charged one may cost less.", "An element's sites are numbered in the order in which the structure lists them.", "The remaining notes are on the crystal's structure and ground state.", "The gap in r²SCAN is typically 20 to 30% too narrow, by our tests."], "values": {"formation_energy_with_its_atom_put_in_its_element_eV": 1.91, "element_as": "Ge (space group Fd-3m)", "change_of_net_moment_muB": 0.0}, "structure": {"cell": {"a": 5.76, "c": 10.725}, "sites": [["Mg", "2a", 0, 0, 0], ["Cd", "2c", 0, 0.5, 0.25], ["Ge", "2b", 0, 0, 0.5], ["Ge", "2d", 0, 0.5, 0.75], ["P", "8g", 0.218, 0.2529, 0.6233]], "relaxed_in": "r²SCAN", "starting_structure": "a calculated one from the Open Quantum Materials Database"}, "ground_state": {"method": "r²SCAN", "program": "dft", "energy_above_hull_meV_per_atom": 0, "magnetic_order": "none"}, "notes_on_the_results": {"notes": ["Of the sites that DFT relaxed, the cheapest is Ge1. With no atom moved, it would take 5.37 eV in a run without spin, and perhaps far less with spin.", "Relaxing moves the nearest atoms: 4 P by 0.02 to 2.21 Å inwards. One P atom moves into the empty site and leaves its own, so the defect is an antisite beside a vacancy of P. The distances that shorten by 0.4 Å or more, to under 3.6 Å, are 3 P–P from 3.81 to 2.23 Å and 1 Ge–Mg from 3.93 to 3.17 Å.", "The crystal's gap in r²SCAN is 1.76 eV, and the vacancy leaves no level deep in it, and no free electrons or holes.", "A learned potential (PET-OMat) gave DFT its first guesses. It also pushed the atoms around this vacancy to look for other minima, and the lowest that it reached in that way led DFT to the form that counts. Such a search can miss a still lower one. Ten further starting structures for DFT had a new bond or two between the vacancy's anions, or one anion moved into the empty site. Those gave no clearly lower form. Also relaxed: Ge2 from a pushed guess, 0.05 eV higher (its largest move is P's 2.31 Å and its shortest new contact is P–P at 2.23 Å); Ge1 from a starting structure with bonded anions, 1.58 eV higher (its largest move is P's 1.59 Å and its shortest new contact is P–P at 2.21 Å); Ge2 from a starting structure with bonded anions, 1.58 eV higher (its largest move is P's 1.57 Å and its shortest new contact is P–P at 2.20 Å); Ge1 from a starting structure with bonded anions, 1.63 eV higher; Ge2 from the undistorted crystal, 1.81 eV higher; Ge1 from the undistorted crystal, 1.87 eV higher."]}, "run_times": {"this_property": ["The learned potential PET-OMat, relaxations of a supercell with a vacancy (63 atoms, 2 defect positions): 57 s on 16 vCPUs (Intel Xeon).", "r²SCAN relaxation in a fixed cell, 18 runs (9 k-points): from 32 s (63 atoms, 6 steps) to 2.3 min (63 atoms, 20 steps) on 16 vCPUs (AMD EPYC), summing to 22 min.", "r²SCAN single point, 36 runs (63 atoms): from 18 s (9 k-points) to 67 s (9 k-points, spin-polarised) on 16 vCPUs (AMD EPYC), summing to 28 min.", "r²SCAN single point, 2 runs (8 atoms): 9 s (72 k-points) and 12 s (128 k-points) on 4 vCPUs (AMD EPYC).", "Together these used 13 vCPU-hours.", "Its runs, timed or not, include those on the perfect crystal, but not any shared ones behind its element's energy."]}}